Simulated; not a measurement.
{"formula": "LaPd", "space_group": "Cmcm", "property": "vacancy", "of": {"defect": "Pd vacancy", "charge": 0}, "method": {"name": "r²SCAN supercell, relaxed in a fixed cell", "program": "dft", "known_error": "In 25 pure metals the vacancy's energy was 0.3 eV from the measured one on average and up to 1.1 eV off; no alloy or metallic compound was checked, and of magnetic compounds only two oxides, whose O vacancies were 0.3 and 0.9 eV too high."}, "notes": ["It is in a supercell of 48 atoms that repeats every 11.1 Å.", "In the compound the chemical potential of Pd is at most its element's, and wherever it is lower, the vacancy costs less by as much."], "values": {"formation_energy_with_its_atom_put_in_its_element_eV": 1.96, "the_same_with_no_atom_moved_eV": 2.03, "element_as": "fcc Pd (space group Fm-3m, ferromagnetic in r²SCAN, unlike the real metal; the moments lower that metal by about 10 meV per Pd atom)", "change_of_net_moment_muB": 0.0}, "structure": {"cell": {"a": 3.97, "b": 11.091, "c": 4.653}, "sites": [["La", "4c", 0, 0.1345, 0.25], ["Pd", "4c", 0, 0.4121, 0.25]], "relaxed_in": "r²SCAN", "starting_structure": "a calculated one from the Materials Project"}, "ground_state": {"method": "r²SCAN", "program": "dft", "energy_above_hull_meV_per_atom": 0, "magnetic_order": "none"}, "notes_on_the_results": {"notes": ["Relaxing moves the nearest atoms: 2 Pd by 0.01 Å outwards; 7 La by between 0.02 Å inwards and 0.09 Å outwards.", "A learned potential (PET-OMat) gave DFT its first guess, and found no other low minimum by pushing the atoms around this vacancy."]}, "run_times": {"this_property": ["The learned potential PET-OMat, relaxations of a supercell with a vacancy (47 atoms, 1 defect position): 21 s on 16 vCPUs (Intel Xeon).", "r²SCAN relaxation in a fixed cell, 2 runs (16 k-points, 4 steps): 41 s (48 atoms) and 45 s (47 atoms) on 16 vCPUs (AMD EPYC).", "r²SCAN single point, 4 runs (47 atoms): from 25 s (16 k-points) to 2.6 min (16 k-points, spin-polarised) on 16 vCPUs (AMD EPYC), summing to 6.9 min.", "r²SCAN single point, 2 runs (4 atoms): 7 s (192 k-points) and 21 s (1,536 k-points) on 4 vCPUs (AMD EPYC).", "Together these used 2.4 vCPU-hours.", "Its runs, timed or not, include those on the perfect crystal, but not any shared ones behind its element's energy."]}}